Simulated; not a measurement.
{"formula": "FeOF", "space_group": "P2_1/c", "property": "band gap", "method": {"name": "HSE06, without phonons or spin–orbit coupling", "program": "dft", "known_error": "In our tests on 44 magnetic insulators of 3d metals, HSE06 missed the measured gap, mostly an edge of absorption, by 0.7 eV on average, and was usually too wide."}, "notes": ["Excitations within a partly filled d shell can absorb light far below this gap.", "Coordinates of k are in the reciprocal axes of the conventional cell.", "The remaining notes are on the crystal's structure and ground state.", "r²SCAN+U can choose the wrong magnetic order, or give one to a crystal that really has none."], "caution": "The crystal's structure or ground state is in some doubt; see the notes after the results.", "values": {"band_gap_eV": 3.9, "gap_type": "indirect", "valence_top_at": "zone-boundary point k = (0, 0.5, 0)", "conduction_bottom_at": "zone-boundary point k = (0.5, 0, 0)", "least_direct_gap_eV": 3.94, "least_direct_gap_at": "zone-boundary point k = (0.5, 0, 0)", "sizes_of_the_largest_moments_within_atomic_spheres_μB": {"Fe": 3.86}}, "measured": ["Measured on FeOF (tetragonal, P42/mnm): ordered moment 4.8 μB (for Fe, neutron diffraction).", "Measured on FeOF (P42/mnm): ordered moment 4.8 μB (for Fe, 4.2 K)."], "structure": {"cell": {"a": 5.016, "b": 4.632, "c": 5.666, "beta": 91.19}, "sites": [["Fe", "4e", 0.219, 0.0263, 0.1667], ["O", "4e", 0.0817, 0.2257, 0.8891], ["F", "4e", 0.4241, 0.7353, 0.3734]], "relaxed_in": "r²SCAN+U (U = 2.5 eV on Fe)", "starting_structure": "a calculated one from the Materials Project"}, "ground_state": {"method": "r²SCAN+U", "program": "dft", "energy_above_hull_meV_per_atom": 14, "band_gap_eV": 2.87, "magnetic_order": "antiferromagnetic"}, "notes_on_the_results": {"notes": ["The remaining notes are on the crystal's structure and ground state.", "Another structure of this formula, one from the Materials Project in space group P4_2/m, lies 12 meV per atom below the crystal."]}, "run_times": {"this_property": ["HSE06 single point with band energies (12 atoms, 54 k-points, bands at 8 k-points, spin-polarised): 24 s on 16 vCPUs (Intel Xeon)."]}}